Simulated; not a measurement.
{"formula": "LaAg2In3", "space_group": "Immm", "property": "Bader charges", "method": {"name": "r²SCAN, with Bader's analysis of the density", "program": "our DFT code", "known_error": "In our tests on over 100 crystals, our DFT code's and VASP's mean charges of an element differed by 0.01 e in the median, and by about 0.3 e at most, in perchlorates, where our DFT code's match a calculation with all the electrons."}, "notes": ["Sites are numbered by element in the order of the structure's list, and are given only where an element's atoms differ by 0.05 e or more.", "A Bader charge is not an oxidation state: in a salt it's usually smaller, and in an alloy it also counts how the atoms share the space.", "Our own script averages the atoms' charges, and gives any maximum of the density on a bond between two like atoms of a non-metal or metalloid to those atoms.", "Electrons between the atoms, as in an electride, count as an atom's unless the density has a maximum there."], "values": {"mean_charges_e": {"La": 1.42, "Ag": -0.65, "In": -0.04}, "charges_of_unlike_sites_e": {"Ag1": -0.78, "Ag2": -0.52, "In1": 0.0, "In2": -0.06}, "mean_basin_volumes_Å3": {"La": 23.8, "Ag": 23.4, "In": 25.3}}, "structure": {"cell": {"a": 4.723, "b": 8.355, "c": 14.851}, "sites": [["La", "4i", 0, 0, 0.3685], ["Ag", "4g", 0, 0.3374, 0], ["Ag", "4j", 0.5, 0, 0.1933], ["In", "4h", 0, 0.3361, 0.5], ["In", "8l", 0, 0.2001, 0.171]], "relaxed_in": "r²SCAN", "starting_structure": "a calculated one from the Alexandria database"}, "ground_state": {"method": "r²SCAN", "program": "our DFT code", "energy_above_hull_meV_per_atom": 55, "magnetic_order": "none"}, "run_times": {"this_property": ["Our DFT code, r²SCAN single point with Bader charges (12 atoms, 288 k-points): 69 s on 4 vCPUs (Intel Xeon)."]}}